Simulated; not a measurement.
{"formula": "Mg6TiO8", "space_group": "Fm-3m", "property": "band gap", "method": {"name": "HSE06, without phonons or spin–orbit coupling, but for the values that name the coupling", "program": "dft", "known_error": "In our tests on 35 oxides of early transition metals to which it gave over 4 eV, HSE06's gap was always wider than the measured one, mostly an edge of absorption, by 1.0 eV on average."}, "notes": ["HSE06's band edges were sought on its k-mesh, at points where the ground state's bands lie at or near their edges, and where its own levels pointed to a narrower gap. So a place that symmetry doesn't fix is usually taken from those bands, and is only rough.", "Coordinates of k are in the reciprocal axes of the conventional cell."], "values": {"band_gap_eV": 5.47, "gap_type": "indirect", "valence_top_at": "near k = (0.24, 0.24, 0.05)", "conduction_bottom_at": "X", "least_direct_gap_eV": 5.51, "least_direct_gap_at": "Γ", "band_gap_with_spin_orbit_eV": 5.47}, "structure": {"cell": {"a": 8.427}, "sites": [["Mg", "24d", 0, 0.25, 0.25], ["Ti", "4a", 0, 0, 0], ["O", "8c", 0.25, 0.25, 0.25], ["O", "24e", 0.2319, 0, 0]], "relaxed_in": "r²SCAN", "starting_structure": "a calculated one, made by putting other elements into a structure from the Materials Project or the Crystallography Open Database and relaxing it with the learned potential PET-OMat"}, "ground_state": {"method": "r²SCAN", "program": "dft", "energy_above_hull_meV_per_atom": 32, "band_gap_eV": 4.13, "magnetic_order": "none"}, "notes_on_the_results": {"notes": ["Spin–orbit coupling doesn't change the gap in r²SCAN on this structure, and so is taken not to change HSE06's."]}, "run_times": {"this_property": ["HSE06 single point with band energies (15 atoms, 4×4×4 k-mesh, bands at 1 k-point): 11 s on 16 vCPUs (AMD EPYC).", "r²SCAN+SOC single point with band energies (15 atoms, 4×4×4 k-mesh, with a search for the band edges over many further k-points): 38 s on 16 vCPUs (AMD EPYC).", "Together these used 13 vCPU-minutes.", "Of these, the runs added for a study of the band edges with spin–orbit coupling (methods run: r²SCAN+SOC) used 10 vCPU-minutes.", "A calculation may also rest on runs that weren't added for it."]}}